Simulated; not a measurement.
{"formula": "CdZn2Te3", "space_group": "Cc", "property": "Pockels effect", "method": {"name": "r²SCAN perturbation theory for χ⁽²⁾, the Raman tensors and the Born charges, and r²SCAN+rVV10 finite displacements for the vibrations at Γ, in a clamped cell at 0 K and at low optical frequency", "program": "The DFT code, with our own scripts for combining those by Veithen, Gonze and Ghosez's formula", "known_error": "In our tests on ten bulk crystals with gaps over 1.5 eV in r²SCAN, a main entry was typically 16% from the measured one and 0.6 to 1.3 times it, but three or four times off against films of AlN and GaN, and other entries were rougher."}, "notes": ["r is in Voigt's notation, with x along a, y along b and z normal to both. Symmetry gives the entries that aren't listed, and all change sign in the inverted crystal.", "Each largest value is over all polarisations of the light and directions of the field. The field's sense, which isn't given, is the one that makes r positive, and its parts' signs follow that.", "A field E changes the refractive index n by −n³rE/2.", "The electrons' and the ions' parts are given for the six largest entries only.", "The values leave out spin–orbit coupling.", "The remaining notes are on the crystal's structure and ground state.", "The gap in r²SCAN+rVV10 is typically 20 to 30% too narrow, by our tests.", "With spin–orbit coupling a gap in r²SCAN+rVV10 is usually too narrow, so it needn't be nearer the real one than the gap without."], "structure": {"cell": {"a": 7.614, "b": 13.23, "c": 7.596, "beta": 109.18}, "sites": [["Cd", "4a", 0, 0.086, 0], ["Zn", "4a", 0.0006, 0.4169, 0.0019], ["Zn", "4a", 0.0008, 0.2542, 0.5026], ["Te", "4a", 0.1092, 0.4183, 0.3699], ["Te", "4a", 0.133, 0.2598, 0.8716], ["Te", "4a", 0.1357, 0.0927, 0.3904]], "relaxed_in": "r²SCAN+rVV10", "starting_structure": "a calculated one from the Alexandria database"}, "values": {"largest_r_pm_per_V": 4.9, "largest_n3r_pm_per_V": 106, "largest_n3r_over_the_permittivity_along_the_field_pm_per_V": 10.1, "of_the_largest_r": {"light_polarised": "at θ = 71° from z and φ = 120° from x", "field": "at θ = 70° from z and φ = 120° from x", "electrons_part_pm_per_V": 4.53, "ions_part_pm_per_V": 0.37, "clamped_permittivity_along_the_field": 10.5, "vibrations_that_give_most": [{"frequency_cm-1": 178, "part_pm_per_V": 0.06, "kinetic_energy": "59% on Zn and 41% on Te"}, {"frequency_cm-1": 145, "part_pm_per_V": 0.05, "kinetic_energy": "41% on Te, 40% on Cd and 19% on Zn"}]}, "r_pm_per_V": {"r33": -4.84, "r11": 3.46, "r62": -3.45, "r21": -3.45, "r23": 2.48, "r42": 2.45, "r13": 2.44, "r51": 2.42, "r53": -0.06, "r31": -0.03}, "electrons_parts_pm_per_V": {"r33": -4.46, "r11": 3.22, "r62": -3.2, "r21": -3.18, "r23": 2.25, "r42": 2.28}, "ions_parts_pm_per_V": {"r33": -0.38, "r11": 0.24, "r62": -0.25, "r21": -0.27, "r23": 0.22, "r42": 0.17}, "refractive_indices_for_light_polarised": {"at θ = 29° from z and φ = 180° from x": 2.777, "along b": 2.79, "at θ = 61° from z and φ = 0° from x": 2.79}}, "ground_state": {"method": "r²SCAN+rVV10", "program": "dft", "energy_above_hull_meV_per_atom": 5, "magnetic_order": "none"}, "notes_on_the_results": {"notes": ["The electrons' response keeps r²SCAN's own gap, which is about 1.6 eV on its k-mesh, though a mesh can miss the band edges. The cell is clamped, as above its acoustic resonances, so the part that a piezoelectric strain adds is left out.", "The product n³r is largest for about the same light and field as r.", "The ratio of n³r to the clamped permittivity along the field is largest for about the same light and field as r."]}, "run_times": {"this_property": ["r²SCAN DFPT Raman tensors and χ⁽²⁾ with their ground state (12 atoms, 3×3×3 k-mesh, 8×8×8 k-mesh for the density and further k-points of its own for the field's response): 22 min on 16 vCPUs (AMD EPYC).", "r²SCAN+rVV10 finite-difference Γ-point phonons with their ground state (12 atoms, 36 k-points): 2.6 min on 16 vCPUs (AMD EPYC).", "r²SCAN DFPT permittivity and Born charges with their ground state (12 atoms, 36 k-points, 135-point k-mesh for the density and further k-points of its own for the field's response): 4.3 min on 16 vCPUs (AMD EPYC).", "Together these used 7.7 vCPU-hours."]}}